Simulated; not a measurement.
{"fragment": "SiH2I", "formula": "SiH2I", "covered_by": "Ni*, 9 in the cell, or 7.8 a nm²", "face": "NiSi(111)", "about": "Part of a network of reactions for the thermal atomic layer deposition of NiSi on itself. The slab was cut from the crystal at rev-vdW-DF2's lattice (a = 5.156, b = 3.364, c = 5.600 Å), and is 8.2 Å thick, with its lowest 57% of atoms held and Ni and Si outermost. In rev-vdW-DF2 it had the lowest surface energy, by only 1 to 3%, of 39 endings of 9 low-index faces that aren't polar, each in its smallest cell, at chemical potentials midway between those of the film's equilibria with its two neighbouring solids. In rev-vdW-DF2's tests of this slab with Cl, CO and an adatom, a finer k-mesh than the energies' moved an energy of adsorption by up to 0.01 eV (0.8%), a wider cell (where the site was the same) by 0.009 eV (0.7%), and more held layers by 0.03 eV (2.3%), where the percentages are of those energies' mean size.", "method": "Plane-wave PAW DFT in our DFT code. rev-vdW-DF2 made the structures and vibrations, from starts that learned potentials proposed, and r²SCAN+rVV10, optB88-vdW and RPBE are single points on those structures. optB88-vdW is close kin to rev-vdW-DF2, so their agreement shows little. RPBE has no dispersion, so it binds large fragments too weakly, to the slab and to each other. A star marks what is adsorbed. Energies are electronic, with no zero-point energy unless they say so. PET-MAD ran with D3 dispersion. The slab is Ni42Si48, with its lowest 51 atoms held, in a cell of 1.16 nm² by 25 Å, with a dipole correction. Its k-mesh is 2×2 shifted for structures and 3×3 shifted for energies, which are extrapolated from a Gaussian smearing of 0.2 eV. Each energy had a search for lower electronic states. rev-vdW-DF2's also tested for a magnet, and the other methods have spin only where it found one. But r²SCAN+rVV10, which favours magnets, was tried with spin on this layer in any case. In a bond or a structure the slab's atoms are marked (s) and the layer's (l), and z is from the slab's highest atom under the layer alone. Atoms count as bonded within 1.22 times the sum of their covalent radii plus 0.1 Å, and hollows of different stacking aren't told apart. Wavenumbers are with the slab held still, so by the reduced mass the stretch of a bond to one of its atoms is too low, by up to about half where that atom is much the lighter. The layer is held still too, so the stretch of a heavy atom's bond to one of its light atoms can be several times too low. The layer serves as the surface. Its atoms stay near their places in the lowest arrangement found in which all touch the slab, and none of the slab's moves by over about 1.8 Å. Each energy is taken against that layer alone. Whatever the equation names is added to the whole layer. Whether such a layer would form, or last at a process's temperature, isn't tested here.", "the_layer_alone_in_rev-vdW-DF2": {"copies_by_their_bonds": {"Ni to 1 Ni and 3 Si": 6, "Ni to 2 Ni and 3 Si": 3}, "contacts_of_bonding_length_between_copies": {"Ni–Ni": 9}}, "known_errors": ["Against 9 binding energies of H, O and small molecules on Ru, Rh and Ir, derived from measurements, the mean absolute error was 0.33 eV (29% of the mean size) in rev-vdW-DF2, 0.49 (43%) in r²SCAN+rVV10, 0.33 (29%) in optB88-vdW and 0.29 (25%) in RPBE. In rev-vdW-DF2, all of them were too strong. RPBE's error is mostly that of NH₃ and two alkanes, which it binds too weakly or not at all. In rev-vdW-DF2, 7 differences between them of over 0.2 eV (0.61 on average) were 25% off, and 100% had the right sign. So rev-vdW-DF2 missed our pass mark (0.2 eV and 25%, with differences under 50% off and 85% right in sign). Trends between faces are barely tested. No measured case had a halogen, a precursor or a large ligand, or was on Mo or a compound.", "That check is of clean faces. Among spectators only two values were checked, water's binding among O on Ru and CO's barrier to burning among O on Rh (with 0.44 of a layer, against the measured 0.5), and the mean absolute error was 0.18 eV (20% of the mean size) in rev-vdW-DF2, 0.33 (37%) in r²SCAN+rVV10, 0.18 (21%) in optB88-vdW and 0.27 (30%) in RPBE. These are too few for a pass.", "A lower arrangement may exist. A fragment that is no step's reactant has seldom had such a start.", "Of 161 random states and tops on covered faces, a search twice as long from another seed found one lower by over 0.1 eV for 29 (18%), by 1.12 eV at most, and only a higher one for 25. It found one for 1 of the 2 that had none.", "In 14 random cases with no spin in the narrower cells, VASP's r²SCAN+rVV10 gave the saddles' heights over their two ends within 0.008 eV of this program's on average (1.0% of their mean size), and 0.04 eV at worst."], "search": "The learned potential PET-MAD relaxed 40 starts, and then 16 changes to the lowest. Another learned potential relaxed the lowest again, with more starts. DFT relaxed 4 of the proposed structures.", "reaction": "SiH4(g) + HI(g) → SiH2I* + 1.5 H2(g)", "its_energy_eV": {"covered": {"rev-vdW-DF2": -3.22, "r²SCAN+rVV10": -3.59, "optB88-vdW": -3.17, "RPBE": -2.33, "range": "1.26 eV, 41% of their mean size (0.42 eV without RPBE)", "signs": "agree"}, "clean": {"rev-vdW-DF2": -1.83, "r²SCAN+rVV10": -1.95, "optB88-vdW": -1.88, "RPBE": -1.16}}, "rise_from_the_clean_face_eV": {"rev-vdW-DF2": -1.39, "r²SCAN+rVV10": -1.64, "optB88-vdW": -1.29, "RPBE": -1.17, "range": "0.47 eV, 34% of their mean size (0.35 eV without RPBE)", "signs": "agree"}, "in_rev-vdW-DF2": {"bonded": "Si to 2 Ni; I to 2 Ni", "bonded_on_the_clean_face": "Si to 1 Si", "bonds_to_the_slab_Å": {"Si1–Ni(l)": [2.2, 2.39], "I4–Ni(l)": [2.51, 2.57]}, "own_bonds_Å": {"Si1–H2": 1.5, "Si1–H3": 1.5}, "bader_charge_e": 0.05, "bader_charges_e": {"Si1": 1.57, "H2": -0.64, "H3": -0.66, "I4": -0.22}, "work_function_eV": {"the_layer_alone": 4.85, "with_it": 4.93}, "wavenumbers_cm-1": "34 60 70 128 160 321 440 510 616 917 2098 2119", "structure_Å": "Si1 0.00 0.00 2.37; H2 -0.90 -0.16 3.56; H3 1.40 -0.05 2.90; I4 0.25 3.09 3.04; Ni(l) -0.63 -0.62 0.36; Ni(l) -0.36 1.84 0.88; Ni(l) 1.62 3.44 0.96"}, "run_times": ["a search for a fragment's layers with the learned potential PET-MAD (117 atoms): 2,787 s on 16 vCPUs (AMD EPYC).", "anneals by molecular dynamics, and relaxations with a learned potential, and not DFT (99 atoms): 106 s on one shared H100.", "relaxations with a learned potential, and not DFT, 2 runs (99 to 103 atoms): 1 to 19 s each on one shared H100.", "rev-vdW-DF2 relaxation of a slab in our DFT code, 9 runs (99 to 103 atoms): 80 to 283 s each on 16 vCPUs (AMD EPYC, Intel Xeon).", "rev-vdW-DF2 single point on a slab in our DFT code, with a search for lower electronic states, 4 runs (99 to 103 atoms): 52 to 419 s each on 16 vCPUs (AMD EPYC, Intel Xeon).", "a search for a fragment's poses with the learned potential PET-MAD (103 atoms): 217 s on 16 vCPUs (AMD EPYC).", "r²SCAN+rVV10 single point on a slab in our DFT code, with a search for lower electronic states, 3 runs (99 to 103 atoms): 136 to 349 s each on 16 vCPUs (AMD EPYC).", "optB88-vdW single point on a slab in our DFT code, with a search for lower electronic states, 2 runs (99 to 103 atoms): 61 to 73 s each on 16 vCPUs (AMD EPYC, Intel Xeon).", "RPBE single point on a slab in our DFT code, with a search for lower electronic states, 2 runs (99 to 103 atoms): 71 to 94 s each on 16 vCPUs (AMD EPYC, Intel Xeon).", "rev-vdW-DF2 force constants of an adsorbate by finite differences in our DFT code (103 atoms): 519 s on 16 vCPUs (Intel Xeon).", "r²SCAN+rVV10 single point on a slab in our DFT code, with a search for lower electronic states (103 atoms): 264 s on 32 vCPUs (AMD EPYC)."]}